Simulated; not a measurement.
{"material": "ZrRuSi", "space_group": "P-62m (189)", "method": "Plane-wave PAW DFT in our DFT code, on a perfect, fully ordered crystal, which may really be disordered, or stable only at another pressure or temperature. The main method, r²SCAN, relaxed it at 0 K within its space group, and searched its primitive cell for a lower electronic or magnetic state. Its Fermi surface is in r²SCAN, PBEsol, LAK (the meta-GGA of Lebeda, Aschebrock and Kümmel), HSE06 and r²SCAN with spin–orbit coupling, all from that structure and any moments, with no further search. Spin–orbit coupling is left out unless it's named. The interpolated bands were cut into sheets at a row of energies, for a thermal mean at 295 K, and Chambers's formula was summed over the electrons' semiclassical orbits on them, without magnetic breakdown. Except in any section on phonons, the scattering isn't calculated. Every state is assumed to have either the same mean free path λ or the same relaxation time, whose size then cancels from the weak-field Hall coefficient.", "definitions": "The Hall tensor R is that of E = (R B) × J, and is negative for electrons. Its mean is a third of its trace. The Hall density is 1/|eR|, from that mean, and counts the carriers only for a single round pocket. ρλ is the resistivity times an equal path, and its mean is that of the mean conductivity. The Hall mobility is the size of the mean R over the mean resistivity, so in an anisotropic metal it mixes directions. It's left out where the anisotropy is extreme, or puts it above the mobility for every choice of axes. The ballistic conductance is per area of the named plane. x lies along a, y in the plane of a and b, and z at right angles to both.", "tests": "Our tests, as shares of a Hall tensor's largest component (or of 0.5e-10 m³/C, if that is more), for assumed scattering: in the main method, finer meshes and sheets moved about 4,000 metals' tensors at 0 K by a median 0.3%, about one in 100 by over 10%, and the worst by 56%. Our own sum over the triangles stands in for the orbits where the usual sheets failed, where ρλ differs over tenfold between directions, or where the tensors at 0 and 295 K lie very far apart. In PBEsol, VASP with BoltzTraP2 repeated 131 cells of up to 8 atoms within a median 2.5% for equal paths and 5% for equal times, though a tenth were over about 20% off, and the worst 73%. The finer settings moved the mean transverse magnetoresistance at 100 T nm by a median 0.3% of itself and up to 20%, where it's over 0.001%. HSE06's k-mesh is twice as coarse as the others', and neither it nor the phonons' meshes were tested.", "lab_check": "Our Hall coefficients missed their lab check, which was fixed beforehand for equal paths. In 15 nonmagnetic compounds at room temperature, two of them silicides and none an aluminide, the main method's differed from the measured ones by a median 59%, with one sign wrong, and 5 of 14 elements' signs were wrong too. For equal times the compounds' differed by 57%, with no sign wrong. With the phonons' own scattering they differed by 39%, with no sign wrong, in the 14 that gave a value. Most of the measurements are of films or were read off figures, and three doubtful ones were left out. Other studies of three of our worst misses, which we looked for only afterwards, differ from those used by up to tenfold and lie nearer to ours, so these figures may overstate our errors up to twofold.", "series": ["Crystals in P-62m with 3 Ru, 1+2 Si and 3 X in the primitive cell: Hall coefficients", "Crystals in P-62m with 3 Ru, 3 Zr and 1+2 X in the primitive cell: Hall coefficients"], "doubts": ["Some of these results are doubtful; see the notes after them."], "with_the_phonons'_scattering": "Its phonons weren't calculated, so its stability is unchecked too.", "Hall_coefficient_at_295_K_for_assumed_scattering_1e-10_m3_C": {"r²SCAN": {"equal_mean_free_paths": {"field along a": -3.42, "field along c": -2.83, "mean": -3.22}, "equal_relaxation_times": {"field along a": -1.03, "field along c": -7.03, "mean": -3.03}}, "PBEsol": {"equal_mean_free_paths": {"field along a": -3.23, "field along c": -1.82, "mean": -2.76}, "equal_relaxation_times": {"field along a": -0.949, "field along c": -5.66, "mean": -2.52}}, "LAK": {"equal_mean_free_paths": {"field along a": -3.29, "field along c": -3.75, "mean": -3.44}, "equal_relaxation_times": {"field along a": -0.929, "field along c": -7.89, "mean": -3.25}}, "HSE06": {"equal_mean_free_paths": {"field along a": -4.16, "field along c": -3.63, "mean": -3.98}, "equal_relaxation_times": {"field along a": -1.4, "field along c": -7.29, "mean": -3.37}}, "r²SCAN with spin–orbit coupling": {"equal_mean_free_paths": {"field along a": -3.42, "field along c": -2.73, "mean": -3.19}, "equal_relaxation_times": {"field along a": -1.05, "field along c": -7.09, "mean": -3.06}}}, "its_mean_for_equal_paths": {"sign": "All 5 methods with a value have it negative, though they share that assumption.", "range_across_methods_1e-10_m3_C": 1.22, "as_percent_of_their_mean_size": 37.0}, "from_that_mean": {"r²SCAN": {"sign": "as of electrons", "Hall_density_1e22_per_cm3": 1.94, "Hall_density_per_atom": 0.307, "Hall_mobility_for_each_nm_of_path_cm2_V_s": 2.12}, "PBEsol": {"sign": "as of electrons", "Hall_density_1e22_per_cm3": 2.26, "Hall_density_per_atom": 0.358, "Hall_mobility_for_each_nm_of_path_cm2_V_s": 1.83}, "LAK": {"sign": "as of electrons", "Hall_density_1e22_per_cm3": 1.81, "Hall_density_per_atom": 0.287, "Hall_mobility_for_each_nm_of_path_cm2_V_s": 2.28}, "HSE06": {"sign": "as of electrons", "Hall_density_1e22_per_cm3": 1.57, "Hall_density_per_atom": 0.249, "Hall_mobility_for_each_nm_of_path_cm2_V_s": 2.54}, "r²SCAN with spin–orbit coupling": {"sign": "as of electrons", "Hall_density_1e22_per_cm3": 1.96, "Hall_density_per_atom": 0.31, "Hall_mobility_for_each_nm_of_path_cm2_V_s": 2.09}}, "by_band_in_r²SCAN_for_equal_paths": {"about": "The bands near the Fermi level, upwards in energy, but for those with next to no part. Two that a screw axis sticks together on a face of the zone count as one.", "bands": [{"percent_of_the_conductivity": 5.7, "part_of_the_mean_Hall_coefficient_1e-10_m3_C": 2.04}, {"percent_of_the_conductivity": 46.2, "part_of_the_mean_Hall_coefficient_1e-10_m3_C": -3.0}, {"percent_of_the_conductivity": 27.7, "part_of_the_mean_Hall_coefficient_1e-10_m3_C": -2.27}, {"percent_of_the_conductivity": 20.4, "part_of_the_mean_Hall_coefficient_1e-10_m3_C": 0.0}]}, "magnetoresistance": {"about": "The rise of the resistivity in a field, in % and to no finer than 0.001, for equal paths. It depends only on the field times the path. A mean is over fields and currents along x, y and z. These values have no lab check.", "transverse_mean": {"r²SCAN": {"100 T nm": 1.8, "1000 T nm": 56.0}, "PBEsol": {"100 T nm": 1.8, "1000 T nm": 56.0}, "LAK": {"100 T nm": 1.8, "1000 T nm": 56.0}, "HSE06": {"100 T nm": 1.7, "1000 T nm": 57.0}, "r²SCAN with spin–orbit coupling": {"100 T nm": 1.7, "1000 T nm": 56.0}}, "longitudinal_mean": {"r²SCAN": {"100 T nm": 0.67, "1000 T nm": 13.0}, "PBEsol": {"100 T nm": 0.65, "1000 T nm": 13.0}, "LAK": {"100 T nm": 0.7, "1000 T nm": 13.0}, "HSE06": {"100 T nm": 0.66, "1000 T nm": 13.0}, "r²SCAN with spin–orbit coupling": {"100 T nm": 0.6, "1000 T nm": 13.0}}, "in_r²SCAN_at_100_T_nm": {"field along x": {"current along x": 0.97, "current along y": 2.4, "current along z": 0.22}, "field along y": {"current along x": 2.4, "current along y": 0.97, "current along z": 0.22}, "field along z": {"current along x": 2.7, "current along y": 2.7, "current along z": 0.054}}}, "Fermi_surface": {"r²SCAN": {"rho_lambda_1e-16_ohm_m2": {"along a": 41.3, "along c": 6.71, "mean": 15.2}, "mean_speed_1e5_m_s": 5.12, "ballistic_conductance_1e15_S_m2": {"(0001)": 0.807, "(10-10)": 0.225, "(11-20)": 0.223, "(10-11)": 0.711}}, "PBEsol": {"rho_lambda_1e-16_ohm_m2": {"along a": 39.3, "along c": 6.76, "mean": 15.1}, "mean_speed_1e5_m_s": 4.83, "ballistic_conductance_1e15_S_m2": {"(0001)": 0.8, "(10-10)": 0.233, "(11-20)": 0.23, "(10-11)": 0.711}}, "LAK": {"rho_lambda_1e-16_ohm_m2": {"along a": 43.5, "along c": 6.57, "mean": 15.1}, "mean_speed_1e5_m_s": 5.11, "ballistic_conductance_1e15_S_m2": {"(0001)": 0.824, "(10-10)": 0.219, "(11-20)": 0.217, "(10-11)": 0.721}}, "HSE06": {"rho_lambda_1e-16_ohm_m2": {"along a": 47.2, "along c": 6.72, "mean": 15.7}, "mean_speed_1e5_m_s": 6.08, "ballistic_conductance_1e15_S_m2": {"(0001)": 0.799, "(10-10)": 0.202, "(11-20)": 0.2, "(10-11)": 0.7}}, "r²SCAN with spin–orbit coupling": {"rho_lambda_1e-16_ohm_m2": {"along a": 42.0, "along c": 6.7, "mean": 15.2}, "mean_speed_1e5_m_s": 5.08, "ballistic_conductance_1e15_S_m2": {"(0001)": 0.808, "(10-10)": 0.221, "(11-20)": 0.219, "(10-11)": 0.71}}}, "at_0_K": {"Hall_coefficient_1e-10_m3_C": {"r²SCAN": {"equal_mean_free_paths": {"field along a": -3.47, "field along c": -2.55, "mean": -3.16}, "equal_relaxation_times": {"field along a": -1.08, "field along c": -6.7, "mean": -2.96}}}, "largest_change_of_a_component_with_finer_meshes_and_sheets_in_r²SCAN": {"equal_mean_free_paths": {"1e-10_m3_C": 0.022, "percent_of_the_largest_component": 0.6}, "equal_relaxation_times": {"1e-10_m3_C": 0.02, "percent_of_the_largest_component": 0.3}}}, "copper_calculated_likewise": {"Hall_coefficient_at_295_K_1e-10_m3_C": {"with_the_phonons'_scattering": {"r²SCAN": -0.399, "PBEsol": -0.389, "RPBE": -0.477}, "equal_mean_free_paths": {"r²SCAN": -0.357, "PBEsol": -0.358, "LAK": -0.35, "HSE06": -0.375}, "equal_relaxation_times": {"r²SCAN": -0.452, "PBEsol": -0.453, "LAK": -0.444, "HSE06": -0.472}}, "transverse_magnetoresistance_at_100_T_nm_percent": {"r²SCAN": 0.027, "PBEsol": 0.027, "LAK": 0.027, "HSE06": 0.028}}, "structure_in_r²SCAN": {"conventional_cell": {"lengths_A": [6.6799, 6.6799, 3.6951], "angles_deg": [90.0, 90.0, 120.0]}, "primitive_vectors_A": [[6.6799, 0.0, 0.0], [-3.34, 5.785, 0.0], [0.0, 0.0, 3.6951]], "fractional_sites": [["Zr", 0.4146, 0.0, 0.0], ["Zr", 0.0, 0.4146, 0.0], ["Zr", 0.5854, 0.5854, 0.0], ["Ru", 0.7559, 0.0, 0.5], ["Ru", 0.0, 0.7559, 0.5], ["Ru", 0.2441, 0.2441, 0.5], ["Si", 0.0, 0.0, 0.0], ["Si", 0.3333, 0.6667, 0.5], ["Si", 0.6667, 0.3333, 0.5]]}, "notes_on_the_results": {"doubts": ["In HSE06 the program warned of a possible lower state, with a gap or unpaired spins, though true metals can get that warning too. None was searched for.", "In r²SCAN its ρλ differs 6.2-fold between directions, so a polycrystal's Hall coefficient can lie far from this mean."]}, "run_times": ["r²SCAN relaxation of the crystal, with a search for lower electronic states, in our DFT code (9 atoms): 231 s on 32 vCPUs (AMD EPYC).", "r²SCAN Fermi sheets at 295 K, with their orbits in a magnetic field, in our DFT code (9 atoms): 294 s on 16 vCPUs (AMD EPYC 9755).", "r²SCAN Fermi sheets at 0 K, with their orbits in a magnetic field, in our DFT code, 2 runs (9 atoms): 26 to 36 s each on 16 vCPUs (AMD EPYC, Intel Xeon).", "PBEsol Fermi sheets at 295 K, with their orbits in a magnetic field, in our DFT code (9 atoms): 90 s on 16 vCPUs (Intel Xeon).", "LAK Fermi sheets at 295 K, with their orbits in a magnetic field, in our DFT code (9 atoms): 64 s on 16 vCPUs (AMD EPYC 9R45).", "HSE06 Fermi sheets at 295 K, with their orbits in a magnetic field, in our DFT code (9 atoms): 187 s on 16 vCPUs (Intel Xeon).", "r²SCAN with spin–orbit coupling Fermi sheets at 295 K, with their orbits in a magnetic field, in our DFT code (9 atoms): 163 s on 16 vCPUs (Intel Xeon)."]}